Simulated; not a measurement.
{"formula": "YPtAg2", "space_group": "I4/mmm", "property": "optical response and colour of a metal", "method": {"name": "r²SCAN", "program": "dft", "known_error": "In our tests on 21 metals, its reflectance near 633 nm missed the measured one by 4 percentage points in the median, but by 19 to 28 in copper, TiN and AuAl₂, and in an earlier test by 38 in VN."}, "notes": ["The spectrum is that of independent particles, without local fields or spin–orbit coupling. The free electrons' damping isn't calculated, but taken as 0.1 eV. The transitions between bands are smeared by 0.1 eV, and their lifetimes, which would smooth peaks and dips, are left out.", "A reflectance is a flat surface's at normal incidence, and the colour is that of its mirror reflection in daylight. They and ε are means over polarisations. The film is free-standing and has that mean ε, and the sunlight is AM1.5G. The sphere is far smaller than the wavelength, and a value for a range is a mean over photon energy.", "r²SCAN puts the filled d bands of Ag too high, so any transitions from them begin too low, in a true metal by some tenths of an eV.", "The lowest plasmon is taken as the first energy at which ε₁ rises through zero with an ε₂ under 2, or under 5 if that zero is sharp. The strongest peak of energy loss can lie far higher. Over 8 eV ε₁ often grazes zero, so the plasmon can be many eV wide, and another zero could have counted. Its energy hasn't been tested against measurement."], "structure": {"cell": {"a": 4.05, "c": 9.191}, "sites": [["Y", "2a", 0, 0, 0], ["Pt", "2b", 0, 0, 0.5], ["Ag", "4d", 0, 0.5, 0.25]], "relaxed_in": "r²SCAN", "starting_structure": "a calculated one from the Alexandria database"}, "values": {"unscreened_plasma_energy_of_free_electrons_eV": 4.8, "least_unscreened_plasma_energy_over_polarisations_eV": 4.43, "polarisation_of_plasmon_and_onset": "across c", "lowest_plasmon_eV": 9.34, "interband_onset_eV": null, "reflectance_percent": {"450 nm": 47, "550 nm": 49, "633 nm": 45, "650 nm": 44}, "permittivity_at_633_nm": {"ε1": 9.6, "ε2": 17}, "interband_ε2": {"0.5 eV": 16, "0.75 eV": 13, "1 eV": 15, "1.25 eV": 13, "1.5 eV": 13, "2 eV": 18, "3 eV": 16, "5 eV": 7.1}, "colour_CIELAB": {"L*": 75, "a*": -2, "b*": 1, "C*": 2}, "sunlight_absorbed_by_an_opaque_piece_percent": 49, "daylight_through_a_10_nm_film_percent": 25, "width_of_hyperbolic_range_eV": 0.0, "absorption_of_a_small_sphere_in_water_um2_per_um3": {"400 to 700 nm": 13, "700 to 1350 nm": 7.9}, "mean_interband_ε2_from_800_to_2500_nm": 14}, "ground_state": {"method": "r²SCAN", "program": "dft", "energy_above_hull_meV_per_atom": 85, "magnetic_order": "none"}, "notes_on_the_results": {"notes": ["The free electrons' plasma energy is 4.80 eV (5.0 across c and 4.4 along c). The plasmon is given for light polarised across c, where the crystal conducts best. That polarisation's ε₁ first rises through zero at 1.27 eV, but with an ε₂ of 13 that is too damped to count as a plasmon. The lowest zero that is sharp, or has little loss, is the plasmon at 9.34 eV.", "Up to 8 eV, the mean ε₂ of the transitions between bands has a local peak of 19 at 2.1 eV. For light polarised across c, the ε₂ of the transitions between bands is already over 1 at 0.3 eV, the lowest energy that is looked at, so no onset is given. A clear window, in which it stays under 1 just above the plasmon, is looked for only where the plasmon lies under 5 eV.", "At 633 nm, by axis, ε is 9.7 + 20i across c and 9.4 + 11i along c. Depending on the polarisation, it reflects 48% across c and 38% along c, a contrast of 10 points.", "Between 0.5 and 5 eV, a small sphere of it in water absorbs with its most prominent peak at 1.32 eV, where its cross-section for each volume is 8.9 μm² per μm³ and ε is 1.3 + 13i for the polarisation that absorbs most. By 5 eV that cross-section has risen further, to 82. The sphere's plasmon needs ε₁ near −3.5 and a small ε₂.", "From 0.91 eV to 1.26 eV, ε₁ is negative for one polarisation and positive for another, and that is the widest of several such stretches. But to count as hyperbolic it has to be larger in size than ε₂ in both, and no such range is 0.05 eV wide. Within that stretch it comes nearest at 1.19 eV, where ε is −2.2 + 14i across c and 2.5 + 17i along c."]}, "run_times": {"this_property": ["r²SCAN single point with independent-particle optics (4 atoms, 864 k-points, 67 bands, k·p interpolation between the k-points): 33 s on 4 vCPUs (AMD EPYC)."]}}